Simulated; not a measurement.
{"property": "local vibrational modes of a defect", "host": "germanium", "formula": "Ge", "defect": "As on a site of Ge paired with S on a site of Ge", "symbol": "As_Ge–S_Ge", "charge": "+1", "space_group_of_the_host": "Fd-3m", "series": ["Local modes of S on a site of Ge paired with another defect, in germanium", "Local modes of As_Ge–S_Ge in germanium, by charge", "Local modes of As_Ge–S_Ge(+1) across hosts"], "method": "Every value is calculated by DFT, and not measured, in the plane-wave PAW program VASP 6.6.1, and is in the meta-GGA r²SCAN unless it's under another method's name. The cell has 64 sites, on the measured lattice (at 298 K, doi:10.1107/S0021889875010965), with a shifted 2×2×2 k-mesh, a cutoff of 500 eV and the PAW files As_GW, Ge_d and S_GW. Its charge has a uniform background, and its forces no correction for that. Each run began with a rough one in PBEsol, from neutral atoms, whose mismatch in charge can set off a BRMIX warning there. The form and spin that it starts from were the lowest at this charge in HSE06, in a search of many sites, shapes and spins in our DFT code, on an earlier build, in which this charge is stable for some Fermi levels. That leaves out states whose carrier spreads into the host's bands. Such a search misses a lower form in about 4% of cases. r²SCAN relaxed that start, and moved the light atom (S#1) by ±0.02 Å along three axes. The other force constants began as the perfect supercell's in r²SCAN, with guessed springs for new bonds. Those that a local mode needs were then calculated, by further moves along it, until at least 95% of it lay along calculated moves. That analysis is by our own code. To compare methods, r²SCAN, the screened hybrid HSE06 and the GGAs PBEsol and RPBE were each set to relax the defect in a cell of 64 sites with one k-point, and to move it there along the highest of those modes, up to three (only the highest of a degenerate set), allowing for a small change in their shape. All keep that one lattice. Each method's own would change its values. There is no dispersion term, spin–orbit coupling, temperature or zero-point expansion of the lattice.", "lab_check": "For modes of heavier atoms, r²SCAN passed a check against 45 measured lines in semiconductors, with none in an oxide. It found no mode for one. Its harmonic values of the rest were 2.0% off on average and 9% at worst, and its changes between defects in one host were 8% off, with the right sign in 269 of the 270 that were over 3%. HSE06 was about 2% off, and PBEsol and RPBE 3 to 4% too low. Over both H and heavier atoms, 45 isotope shifts were 4.6% off. Most of the measured lines were read in abstracts, reviews and tables, and no mode in a gap of the host's bands was among them.", "known_error": "No larger cell was tried in this host. In silicon, a cell of this size with this k-mesh mostly gave wavenumbers up to 3% lower than one of 216 sites, and another structure for H beside Pt or Ag. Harder PAW files at 950 eV changed 115 defects' modes by 0.5% on average and 7% at most. Moving every atom changed three defects' by at most 0.2%. A mode near a band's edge can count as local in one cell and not in another, and one can be missed if it's weakly localised, above all in a gap, or if it lies mostly on a displaced neighbour. Under 1,000 cm⁻¹ HSE06's values, which come from its forces, are now and then rough. ", "definitions": "A local mode here lies outside the perfect crystal's phonon bands (over 1% above their top, or in a gap and 2.5% clear of them), and has at least 30% of its kinetic energy on the light atoms and their neighbours. The defect's other atoms may have modes of their own, which are given apart, and only where they were calculated and lie over 2% above the bands. The point group is that of the atoms within about 3 Å of the defect, to 0.05 Å. Modes that it makes degenerate are given as one, at their mean, since the cell's shape and its k-points can split them, and can lower the point group too. Wavenumbers are harmonic unless they're called anharmonic, and are for each element's commonest isotope. Whether a mode shows in infrared absorption or Raman scattering isn't calculated. A light atom's force constants and own wavenumbers are with every other atom held, along its three principal axes, and aren't lines of a spectrum. Its quartiles are those of the wavenumbers among which its kinetic energy along that axis is shared once all atoms move. Inside the host's bands these are rough, since they rest mostly on the perfect crystal's force constants, and are no sharp lines. A small v is a vacancy.", "structure_in_r²SCAN": {"shape": "One S lies 0.86 Å from a 4-fold site of Ge, with 3 Ge at 2.38 Å. One As lies on a 4-fold site of Ge, with 3 Ge at 2.46 Å. Those two atoms are 3.21 Å apart.", "point_group": "C3v", "atoms_Å": {"S#1": "0.000 0.000 0.000", "Ge#2": "-1.899 1.012 1.012", "Ge#3": "1.012 1.012 -1.899", "Ge#4": "1.012 -1.899 1.012", "As#5": "-1.853 -1.853 -1.852"}, "largest_force_left_eV/Å": 0.002}, "electrons_in_r²SCAN": {"net_spin_μB": 0, "least_gap_within_one_spin_at_the_k_point_eV": 0.64, "energies_of_other_net_spins_above_it_unrelaxed_with_64_sites_and_one_k_point_eV": {"2 μB": 0.79}}, "top_of_the_host's_phonon_bands_in_r²SCAN": "297 cm⁻¹, from the force constants of a perfect cell of 216 sites.", "local_modes": [{"r²SCAN_wavenumber_cm⁻¹": 313, "degeneracy": 2, "split_in_this_cell_into_cm⁻¹": [313, 313], "lies": "5% above the host's phonon bands", "shares_of_its_kinetic_energy": {"S#1": 0.65, "Ge#2": 0.07, "Ge#4": 0.07, "Ge#3": 0.07}, "isotopes_in_r²SCAN": [{"change": "³⁴S in place of ³²S at S#1", "wavenumber_cm⁻¹": 307, "shift_cm⁻¹": -5.8}], "by_method_with_64_sites_and_one_k_point_cm⁻¹": {"r²SCAN": 306, "HSE06": 314, "PBEsol": 286, "RPBE": 301}, "methods'_range_as_%_of_their_mean": 9.0}], "light_atoms_in_r²SCAN": [{"atom": "S#1", "neighbours_Å": {"Ge#3": 2.378, "Ge#2": 2.378, "Ge#4": 2.378}, "principal_axes": [{"axis": "0.61 -0.78 0.17", "force_constant_eV/Å²": 9.37, "own_wavenumber_cm⁻¹": 282, "quartiles_cm⁻¹": [270, 310, 310]}, {"axis": "0.55 0.25 -0.80", "force_constant_eV/Å²": 9.37, "own_wavenumber_cm⁻¹": 282, "quartiles_cm⁻¹": [270, 310, 310]}, {"axis": "-0.58 -0.58 -0.58", "force_constant_eV/Å²": 1.72, "own_wavenumber_cm⁻¹": 121, "quartiles_cm⁻¹": [80, 130, 140]}]}], "bonds_by_method_with_64_sites_and_one_k_point_Å": {"mean from S#1 to Ge#3, Ge#2 and Ge#4": {"r²SCAN": 2.378, "HSE06": 2.375, "PBEsol": 2.391, "RPBE": 2.388}}, "host_crystal": {"primitive_cell_Å": ["0.0000 2.8289 -2.8289", "-2.8285 -2.8288 0.0000", "0.0000 2.8289 2.8289"], "supercell_matrices": {"64 sites": [[2, 4, 2], [2, 0, 2], [2, 0, -2]]}}, "run_times": ["r²SCAN relaxation, force constants and local modes, in VASP, in the small cell, on a 2×2×2 k-mesh (64 atoms): 4,546 s on 32 vCPUs (Intel Xeon).", "r²SCAN relaxation and displacements, in VASP, in the small cell (64 atoms): 1,611 s on 16 vCPUs (AMD EPYC).", "HSE06 relaxation and displacements, in VASP, in the small cell (64 atoms): 2,073 s on 32 vCPUs (AMD EPYC).", "PBEsol relaxation and displacements, in VASP, in the small cell (64 atoms): 729 s on 16 vCPUs (AMD EPYC).", "RPBE relaxation and displacements, in VASP, in the small cell (64 atoms): 387 s on 16 vCPUs (Intel Xeon).", "r²SCAN single point at another spin, in VASP, in the small cell (64 atoms): 144 s on 32 vCPUs (Intel Xeon)."]}